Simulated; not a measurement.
{"formula": "Ni5Cu6", "space_group": "C2/m", "property": "electric field gradients and quadrupole couplings", "method": {"name": "r²SCAN", "program": "our DFT code", "known_error": "In our tests on 74 crystals, none a known magnet or with a U, 83 quadrupole couplings lay typically 10% from the measured ones, but small ones can be far off, and in four salts with nearly degenerate d orbitals Fe's Mössbauer splittings were mostly 1.6 to 3 times too large."}, "notes": ["The gradients are for atoms at rest. Vzz is the tensor's principal value of largest size. A coupling is the size of eQVzz/h, for the isotope's tabulated quadrupole moment Q (Stone, IAEA, INDC(NDS)-0833, 2021). A site's number counts its element's sites in the structure's order.", "The gradients are those of the magnetic state, whose order, uneven filling of the orbitals or slight distortion can give a site a gradient or an asymmetry that the structure's symmetry forbids. Where it makes a site's atoms differ, the largest is given. An NQR line leaves out the hyperfine field of that order, which would split it."], "caution": "Some of these results are doubtful; see the notes after them.", "structure": {"cell": {"a": 12.727, "b": 3.521, "c": 5.571, "beta": 105.36}, "sites": [["Ni", "2a", 0, 0, 0], ["Ni", "4i", 0.2716, 0, 0.3701], ["Ni", "4i", 0.3631, 0, 0.8143], ["Cu", "4i", 0.0909, 0, 0.4527], ["Cu", "4i", 0.1824, 0, 0.9109], ["Cu", "4i", 0.4536, 0, 0.2689]], "relaxed_in": "r²SCAN", "starting_structure": "a calculated one from the Alexandria database"}, "values": {"sites": {"Ni1": {"Vzz_1e21_V_per_m2": -1.48, "asymmetry": 0.06, "isotope": "61Ni", "quadrupole_coupling_size_MHz": 5.79, "highest_NQR_line_MHz": 2.9}, "Ni2": {"Vzz_1e21_V_per_m2": -2.0, "asymmetry": 0.12, "isotope": "61Ni", "quadrupole_coupling_size_MHz": 7.83, "highest_NQR_line_MHz": 3.92}, "Ni3": {"Vzz_1e21_V_per_m2": 1.29, "asymmetry": 0.98, "isotope": "61Ni", "quadrupole_coupling_size_MHz": 5.05, "highest_NQR_line_MHz": 2.9}, "Cu1": {"Vzz_1e21_V_per_m2": 0.11, "asymmetry": 0.17, "Vzz_axis": "at 66° to its shortest bond (to Ni)", "isotope": "63Cu", "quadrupole_coupling_size_MHz": 0.592, "highest_NQR_line_MHz": 0.297}, "Cu2": {"Vzz_1e21_V_per_m2": -0.34, "asymmetry": 0.55, "Vzz_axis": "at 72° to its shortest bond (to Cu)", "isotope": "63Cu", "quadrupole_coupling_size_MHz": 1.8, "highest_NQR_line_MHz": 0.946}, "Cu3": {"Vzz_1e21_V_per_m2": 0.42, "asymmetry": 0.87, "Vzz_axis": "at 49° to its shortest bond (to Cu)", "isotope": "63Cu", "quadrupole_coupling_size_MHz": 2.26, "highest_NQR_line_MHz": 1.26}}}, "ground_state": {"method": "r²SCAN", "program": "our DFT code", "energy_above_hull_meV_per_atom": 50, "magnetic_order": "ferromagnetic", "kind_of_order_is_decided_in_this_method": false}, "notes_on_the_results": {"notes": ["At Cu1, a coarser mesh of k-points changes the gradient by 14%.", "By Löwdin's projections, Cu1's d orbitals hold 9.77 electrons, and dxy + dx²−y² − (dxz + dyz)/2 − dz² is 0.00, with z along the axis of Vzz; Cu2's d orbitals hold 9.76 electrons, and dxy + dx²−y² − (dxz + dyz)/2 − dz² is +0.01, with z along the axis of Vzz; Cu3's d orbitals hold 9.77 electrons, and dxy + dx²−y² − (dxz + dyz)/2 − dz² is 0.00, with z along the axis of Vzz. These counts move charge from anions to cations, so they compare only between sites with like neighbours, and to about 0.03 electron. A positive imbalance makes Vzz more positive, but uneven p orbitals, which aren't counted, often outweigh it.", "The gradient at Ni1, Ni2 and Ni3 is less sure than the known error says. In our repeats of gradients over 0.3 × 10²¹ V/m² that passed our other checks, our DFT code's and VASP's sizes differed by over a quarter at 17 of 48 sites of Ni and 12 of 44 of Ir, against 4% of all others.", "At Ni1, Ni2 and Ni3, a coarser mesh of k-points may change the gradient by up to a quarter, or by 0.04 × 10²¹ V/m² where it is small.", "Where the asymmetry is near 1, Vzz's sign and axis say little.", "The remaining notes are on the crystal's structure and ground state.", "The magnetic order is undecided, since the lowest states are too close to rank with confidence. DFT often gives a metal weak moments that the real one lacks, so this one's may not be real."]}, "run_times": {"this_property": ["Our DFT code, r²SCAN single point with electric field gradients, 2 runs (11 atoms, spin-polarised): 92 s (800 k-points) and 3.4 min (1,764 k-points) on 16 vCPUs (AMD EPYC).", "Our DFT code, r²SCAN single point (11 atoms, 864 k-points, spin-polarised): 2.3 min on 16 vCPUs (AMD EPYC).", "Together these used 1.9 vCPU-hours."]}}